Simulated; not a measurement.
{"formula": "Sc2Cu3", "space_group": "Fdd2", "property": "Bader charges", "method": {"name": "r²SCAN, with Bader's analysis of the density", "program": "our DFT code", "known_error": "In our tests on over 100 crystals, our DFT code's and VASP's mean charges of an element differed by 0.01 e in the median, and by about 0.3 e at most, in perchlorates, where our DFT code's match a calculation with all the electrons."}, "notes": ["A Bader charge is not an oxidation state: in a salt it's usually smaller, and in an alloy it also counts how the atoms share the space.", "Our own script averages the atoms' charges, and gives any maximum of the density on a bond between two like atoms of a non-metal or metalloid to those atoms.", "Electrons between the atoms, as in an electride, count as an atom's unless the density has a maximum there."], "structure": {"cell": {"a": 8.748, "b": 14.456, "c": 5.107}, "sites": [["Sc", "16b", 0.0793, 0.2, 0], ["Cu", "8a", 0, 0, 0.197], ["Cu", "16b", 0.0719, 0.1239, 0.5028]], "relaxed_in": "r²SCAN", "starting_structure": "a calculated one from the Alexandria database"}, "values": {"mean_charges_e": {"Sc": 1.51, "Cu": -1.0}, "mean_basin_volumes_Å3": {"Sc": 12.0, "Cu": 18.9}}, "ground_state": {"method": "r²SCAN", "program": "our DFT code", "energy_above_hull_meV_per_atom": 58, "magnetic_order": "none"}, "run_times": {"this_property": ["Our DFT code, r²SCAN single point with Bader charges (10 atoms, 600 k-points): 49 s on 4 vCPUs (AMD EPYC)."]}}